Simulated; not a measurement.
{"formula": "V2GeN", "space_group": "P6_3/mmc", "property": "optical response and colour of a metal", "method": {"name": "r²SCAN", "program": "dft", "known_error": "In our tests on 21 metals, its reflectance near 633 nm missed the measured one by 4 percentage points in the median, but by 19 to 28 in copper, TiN and AuAl₂, and in an earlier test by 38 in VN."}, "notes": ["The spectrum is that of independent particles, without local fields or spin–orbit coupling. The free electrons' damping isn't calculated, but taken as 0.1 eV. The transitions between bands are smeared by 0.1 eV, and their lifetimes, which would smooth peaks and dips, are left out.", "A reflectance is a flat surface's at normal incidence, and the colour is that of its mirror reflection in daylight. They and ε are means over polarisations. The film is free-standing and has that mean ε, and the sunlight is AM1.5G. The sphere is far smaller than the wavelength, and a value for a range is a mean over photon energy.", "These are the figures of the magnetic order that is given, and can change much with that order. The plasma energy and colour can be far off if the moments are false.", "The lowest plasmon is taken as the first energy at which ε₁ rises through zero with an ε₂ under 2, or under 5 if that zero is sharp. The strongest peak of energy loss can lie far higher. Over 8 eV ε₁ often grazes zero, so the plasmon can be many eV wide, and another zero could have counted. Its energy hasn't been tested against measurement.", "The remaining notes are on the crystal's structure and ground state.", "r²SCAN can give a metal moments that are too large, or that the real one lacks, and can choose the wrong order."], "values": {"unscreened_plasma_energy_of_free_electrons_eV": 3.46, "least_unscreened_plasma_energy_over_polarisations_eV": 2.79, "polarisation_of_plasmon_and_onset": "across c", "lowest_plasmon_eV": 17.05, "interband_onset_eV": null, "reflectance_percent": {"450 nm": 47, "550 nm": 49, "633 nm": 56, "650 nm": 58}, "permittivity_at_633_nm": {"ε1": -4.2, "ε2": 17}, "interband_ε2": {"0.5 eV": 64, "0.75 eV": 61, "1 eV": 47, "1.25 eV": 39, "1.5 eV": 34, "2 eV": 16, "3 eV": 12, "5 eV": 11}, "plasmonic_quality_−ε1/ε2_at_633_nm": 0.25, "colour_CIELAB": {"L*": 76, "a*": 4, "b*": 4, "C*": 6}, "sunlight_absorbed_by_an_opaque_piece_percent": 41, "daylight_through_a_10_nm_film_percent": 29, "width_of_hyperbolic_range_eV": 0.0, "absorption_of_a_small_sphere_in_water_um2_per_um3": {"400 to 700 nm": 17, "700 to 1350 nm": 4.2}, "mean_interband_ε2_from_800_to_2500_nm": 49}, "structure": {"cell": {"a": 3.001, "c": 12.208}, "sites": [["V", "4f", "1/3", "2/3", 0.5852], ["Ge", "2c", "1/3", "2/3", 0.25], ["N", "2a", 0, 0, 0]], "relaxed_in": "r²SCAN", "starting_structure": "a calculated one, made by putting other elements into a structure from the Materials Project or the Crystallography Open Database and relaxing it with the learned potential PET-OMat"}, "ground_state": {"method": "r²SCAN", "program": "dft", "energy_above_hull_meV_per_atom": 48, "magnetic_order": "antiferromagnetic"}, "notes_on_the_results": {"notes": ["The free electrons' plasma energy is 3.46 eV (3.7 across c and 2.8 along c). The plasmon is given for light polarised across c, where the crystal conducts best. That polarisation's ε₁ first rises through zero at 1.25 eV, but with an ε₂ of 28 that is too damped to count as a plasmon. The lowest zero that is sharp, or has little loss, is the plasmon at 17.05 eV.", "Up to 8 eV, the mean ε₂ of the transitions between bands has local peaks of 15 at 3.8 eV and 13 at 5.5 eV. For light polarised across c, the ε₂ of the transitions between bands is already over 1 at 0.3 eV, the lowest energy that is looked at, so no onset is given. A clear window, in which it stays under 1 just above the plasmon, is looked for only where the plasmon lies under 5 eV.", "The absorption of a small sphere of it in water has no strong, clear peak between 0.5 and 5 eV, but rises to 40 μm² per μm³ by 5 eV. The sphere's plasmon needs ε₁ near −3.5 and a small ε₂.", "From 2.19 eV to 3.40 eV, ε₁ is negative for one polarisation and positive for another, and that is the widest of several such stretches. But to count as hyperbolic it has to be larger in size than ε₂ in both, and no such range is 0.05 eV wide. Within that stretch it comes nearest at 3.00 eV, where ε is 4.2 + 12i across c and −4.0 + 11i along c."]}, "run_times": {"this_property": ["r²SCAN single point with independent-particle optics (8 atoms, 1,024 k-points, 98 bands, k·p interpolation between the k-points, spin-polarised): 2.6 min on 4 vCPUs (AMD EPYC)."]}}